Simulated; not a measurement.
{"series": "Capture at the (+1/0) level of O_N in wurtzite AlN, alone and with a neighbouring defect", "what_changes": "the neighbour", "about": "These values are gathered from the members' own records, and the series may have further members that aren't given here. A pair of members is compared in the methods that have both. The methods disagree on it if two put it in opposite orders, each by more than any stated margin, and it's otherwise too close to tell if one is within that margin. Signs are counted likewise. A percentage is null where the mean size is within the margin. Agreement between methods doesn't show that they're right.", "quantities": [{"quantity": "the level above the valence band, in eV", "methods_and_checks": ["DFT, in supercells of 120 to 224 sites, with the screened hybrid HSE06, r²SCAN with 1/ε∞ of exact exchange (DD-r²SCAN), the middle-range hybrid HISS and plain r²SCAN. Each has its own band edges and its own curves, along the line between the two charges' minima. A small v is a vacancy. HSE06's levels passed their lab check, missing 55 measured ones, mostly in Si, Ge and GaN, by 0.13 eV on average (10% of the gap), while HISS's and r²SCAN's failed it. HSE06's differences within a host missed by 0.14 eV, nearly their own mean size, its only three in oxides were about 0.4 eV too shallow, and no gate oxide or silicon nitride was checked."], "members": [{"member": "O_N", "note": "0 is never the stable charge.", "HSE06": 5.31, "DD-r²SCAN": 5.84, "HISS": 5.94, "r²SCAN": 4.7}, {"member": "O_N–v_Al", "note": "Its own record has further notes.", "HSE06": 1.18, "DD-r²SCAN": 1.78, "HISS": 1.76, "r²SCAN": 0.52}, {"member": "O_N–v_N", "HSE06": 3.9, "DD-r²SCAN": 4.58, "HISS": 4.54, "r²SCAN": 3.44}, {"member": "O_N–H_i", "note": "+1 is never the stable charge.", "DD-r²SCAN": 1.95, "HISS": 1.86, "r²SCAN": 0.97}, {"member": "Li_Al–O_N", "note": "Its own record has further notes.", "DD-r²SCAN": 1.11, "HISS": 1.04, "r²SCAN": 0.17}, {"member": "B_Al–O_N", "HSE06": 4.75, "DD-r²SCAN": 5.23, "HISS": 5.31, "r²SCAN": 4.11}, {"member": "C_N–O_N", "note": "Its own record has further notes.", "HSE06": 1.16, "HISS": 1.64}, {"member": "Mg_Al–O_N", "note": "It's outside the gap in r²SCAN.", "r²SCAN": -0.21}, {"member": "O_N–Si_Al", "note": "+1 is never the stable charge.", "HSE06": 3.62, "DD-r²SCAN": 4.29, "HISS": 4.24, "r²SCAN": 3.17}, {"member": "O_N–S_N", "note": "+1 is never the stable charge.", "HSE06": 4.28, "DD-r²SCAN": 4.94, "HISS": 4.87, "r²SCAN": 3.84}, {"member": "Ca_Al–O_N", "note": "Its own record has further notes.", "HSE06": 0.52, "DD-r²SCAN": 1.05, "HISS": 0.96, "r²SCAN": 0.08}, {"member": "O_N–Sc_Al", "note": "Its own record has further notes.", "HSE06": 4.81, "DD-r²SCAN": 5.29, "HISS": 5.33, "r²SCAN": 4.2}, {"member": "O_N–Ti_Al", "HSE06": 4.04, "DD-r²SCAN": 4.42, "HISS": 4.37, "r²SCAN": 3.51}, {"member": "O_N–Zn_Al", "note": "It's outside the gap in r²SCAN.", "DD-r²SCAN": 0.67, "HISS": 0.54, "r²SCAN": -0.08}, {"member": "Ga_Al–O_N", "note": "0 is never the stable charge.", "HSE06": 4.7, "DD-r²SCAN": 5.22, "HISS": 5.29, "r²SCAN": 4.1}, {"member": "Ge_Al–O_N", "note": "+1 is never the stable charge.", "HSE06": 2.99, "DD-r²SCAN": 3.58, "HISS": 3.52, "r²SCAN": 2.47}, {"member": "O_N–Y_Al", "note": "0 is never the stable charge. Its own record has further notes.", "HSE06": 5.0, "DD-r²SCAN": 5.5, "HISS": 5.56, "r²SCAN": 4.4}, {"member": "O_N–Zr_Al", "note": "Its own record has further notes.", "HSE06": 4.44, "DD-r²SCAN": 4.93, "HISS": 5.01, "r²SCAN": 3.78}, {"member": "Hf_Al–O_N", "note": "Its own record has further notes. In Hf_Al–O_N(0), O has left its site.", "HSE06": 4.14, "DD-r²SCAN": 4.73, "HISS": 4.73, "r²SCAN": 3.64}]}, {"quantity": "the mean of the two charges' relaxation energies, in eV", "methods_and_checks": ["DFT, in supercells of 120 to 224 sites, with the screened hybrid HSE06, r²SCAN with 1/ε∞ of exact exchange (DD-r²SCAN), the middle-range hybrid HISS and plain r²SCAN. Each has its own band edges and its own curves, along the line between the two charges' minima. A small v is a vacancy. These missed their lab check: 20 in HSE06, mostly in GaN, were too large by 0.17 eV on average (53% of their mean), as an offset and not a factor, though changes within a host were good to 28%."], "members": [{"member": "O_N", "note": "0 is never the stable charge. HSE06's, DD-r²SCAN's, HISS's and r²SCAN's rest on an extended curve.", "HSE06": 1.34, "DD-r²SCAN": 1.57, "HISS": 1.61, "r²SCAN": 1.38}, {"member": "O_N–v_Al", "note": "Its own record has further notes. In HSE06, DD-r²SCAN and HISS O_N–v_Al(0) changes its electronic state on the way to the conduction band, probably as its remaining hole hops to the carrier's atom.", "HISS": 0.8, "r²SCAN": 0.45}, {"member": "O_N–v_N", "HSE06": 0.84, "DD-r²SCAN": 0.89, "HISS": 0.91, "r²SCAN": 0.83}, {"member": "O_N–H_i", "note": "+1 is never the stable charge.", "HSE06": 1.39, "DD-r²SCAN": 1.5, "HISS": 1.59, "r²SCAN": 1.25}, {"member": "Li_Al–O_N", "note": "Its own record has further notes. r²SCAN's rests on an extended curve.", "HSE06": 0.72, "DD-r²SCAN": 0.89, "r²SCAN": 0.5}, {"member": "B_Al–O_N", "HSE06": 1.15, "DD-r²SCAN": 1.28, "r²SCAN": 1.17}, {"member": "C_N–O_N", "note": "Its own record has further notes.", "HSE06": 0.79, "DD-r²SCAN": 0.85, "HISS": 0.89, "r²SCAN": 0.72}, {"member": "Mg_Al–O_N", "note": "HSE06's, DD-r²SCAN's and r²SCAN's rest on an extended curve.", "HSE06": 0.65, "DD-r²SCAN": 0.82, "HISS": 0.92, "r²SCAN": 0.33}, {"member": "O_N–Si_Al", "note": "+1 is never the stable charge.", "HSE06": 1.3, "DD-r²SCAN": 1.36, "HISS": 1.4}, {"member": "O_N–S_N", "note": "+1 is never the stable charge.", "HSE06": 1.38, "DD-r²SCAN": 1.46, "HISS": 1.53, "r²SCAN": 1.34}, {"member": "Ca_Al–O_N", "note": "Its own record has further notes. r²SCAN's rests on an extended curve.", "HSE06": 0.76, "DD-r²SCAN": 0.87, "HISS": 0.93, "r²SCAN": 0.55}, {"member": "O_N–Sc_Al", "note": "Its own record has further notes.", "HSE06": 1.06, "DD-r²SCAN": 1.16, "HISS": 1.13, "r²SCAN": 1.07}, {"member": "O_N–Ti_Al", "HSE06": 0.83, "DD-r²SCAN": 0.9, "HISS": 0.94}, {"member": "O_N–Zn_Al", "note": "HSE06's and r²SCAN's rest on an extended curve.", "HSE06": 0.59, "DD-r²SCAN": 0.73, "HISS": 0.86, "r²SCAN": 0.4}, {"member": "Ga_Al–O_N", "note": "0 is never the stable charge. HSE06's, DD-r²SCAN's and r²SCAN's rest on an extended curve.", "HSE06": 1.34, "DD-r²SCAN": 1.5, "HISS": 1.51}, {"member": "Ge_Al–O_N", "note": "+1 is never the stable charge.", "DD-r²SCAN": 1.25, "HISS": 1.3, "r²SCAN": 1.17}, {"member": "O_N–Y_Al", "note": "0 is never the stable charge. Its own record has further notes. r²SCAN's rests on an extended curve.", "HSE06": 1.09, "DD-r²SCAN": 1.22, "HISS": 1.22, "r²SCAN": 1.14}, {"member": "O_N–Zr_Al", "note": "Its own record has further notes.", "HSE06": 0.81, "DD-r²SCAN": 0.89, "HISS": 0.86, "r²SCAN": 0.83}, {"member": "Hf_Al–O_N", "note": "Its own record has further notes. In Hf_Al–O_N(0), O has left its site.", "HSE06": 1.44, "DD-r²SCAN": 1.5, "HISS": 1.57, "r²SCAN": 1.38}]}, {"quantity": "the classical barrier to capturing an electron, in eV, where the level is in the gap and the curves give one under 2.5", "methods_and_checks": ["DFT, in supercells of 120 to 224 sites, with the screened hybrid HSE06, r²SCAN with 1/ε∞ of exact exchange (DD-r²SCAN), the middle-range hybrid HISS and plain r²SCAN. Each has its own band edges and its own curves, along the line between the two charges' minima. A small v is a vacancy. These missed their lab check: half of 16 in HSE06 were 0.12 to 2.3 eV where the measured activation energy is under 0.09, so a high one doesn't show that the real capture is slow."], "members": [{"member": "O_N", "note": "0 is never the stable charge. HSE06's, DD-r²SCAN's, HISS's and r²SCAN's rest on an extended curve.", "DD-r²SCAN": 0.07}, {"member": "O_N–v_Al", "note": "Its own record has further notes. HSE06's is over 2.5. In HSE06 O_N–v_Al(0) changes its electronic state on the way to the conduction band, probably as its remaining hole hops to the carrier's atom."}, {"member": "O_N–v_N", "note": "HSE06's rests on an extended curve."}, {"member": "O_N–H_i", "note": "+1 is never the stable charge."}, {"member": "Li_Al–O_N", "note": "Its own record has further notes. HSE06's is over 2.5."}, {"member": "B_Al–O_N", "HSE06": 0.0, "DD-r²SCAN": 0.09, "HISS": 0.04, "r²SCAN": 0.01}, {"member": "C_N–O_N", "note": "Its own record has further notes. HSE06's is over 2.5."}, {"member": "Mg_Al–O_N", "note": "HSE06's is over 2.5."}, {"member": "O_N–Si_Al", "note": "+1 is never the stable charge.", "r²SCAN": 0.07}, {"member": "O_N–S_N", "note": "+1 is never the stable charge.", "HSE06": 0.0, "DD-r²SCAN": 0.05, "HISS": 0.03, "r²SCAN": 0.01}, {"member": "Ca_Al–O_N", "note": "Its own record has further notes. HSE06's is over 2.5."}, {"member": "O_N–Sc_Al", "note": "Its own record has further notes. HSE06's, DD-r²SCAN's, HISS's and r²SCAN's rest on an extended curve.", "HSE06": 0.01, "DD-r²SCAN": 0.05, "HISS": 0.02, "r²SCAN": 0.02}, {"member": "O_N–Ti_Al"}, {"member": "O_N–Zn_Al", "note": "HSE06's is over 2.5."}, {"member": "Ga_Al–O_N", "note": "0 is never the stable charge. HSE06's, DD-r²SCAN's and r²SCAN's rest on an extended curve.", "HSE06": 0.02, "DD-r²SCAN": 0.0, "HISS": 0.0, "r²SCAN": 0.04}, {"member": "Ge_Al–O_N", "note": "+1 is never the stable charge."}, {"member": "O_N–Y_Al", "note": "0 is never the stable charge. Its own record has further notes. HSE06's, DD-r²SCAN's and HISS's rest on an extended curve.", "HSE06": 0.06, "DD-r²SCAN": 0.0, "HISS": 0.0, "r²SCAN": 0.08}, {"member": "O_N–Zr_Al", "note": "Its own record has further notes. DD-r²SCAN's and HISS's rest on an extended curve.", "HSE06": 0.06, "r²SCAN": 0.04}, {"member": "Hf_Al–O_N", "note": "Its own record has further notes. In Hf_Al–O_N(0), O has left its site.", "HSE06": 0.0, "r²SCAN": 0.01}]}, {"quantity": "the classical barrier to capturing a hole, in eV, where the level is in the gap and the curves give one under 2.5", "methods_and_checks": ["DFT, in supercells of 120 to 224 sites, with the screened hybrid HSE06, r²SCAN with 1/ε∞ of exact exchange (DD-r²SCAN), the middle-range hybrid HISS and plain r²SCAN. Each has its own band edges and its own curves, along the line between the two charges' minima. A small v is a vacancy. These missed their lab check: half of 16 in HSE06 were 0.12 to 2.3 eV where the measured activation energy is under 0.09, so a high one doesn't show that the real capture is slow."], "members": [{"member": "O_N", "note": "0 is never the stable charge. HSE06's is over 2.5."}, {"member": "O_N–v_Al", "note": "Its own record has further notes. DD-r²SCAN's rests on an extended curve.", "r²SCAN": 0.0}, {"member": "O_N–v_N", "note": "HSE06's is over 2.5."}, {"member": "O_N–H_i", "note": "+1 is never the stable charge.", "HSE06": 0.02, "HISS": 0.06, "r²SCAN": 0.0}, {"member": "Li_Al–O_N", "note": "Its own record has further notes. DD-r²SCAN's and HISS's rest on an extended curve.", "HSE06": 0.0, "DD-r²SCAN": 0.02, "HISS": 0.0, "r²SCAN": 0.06}, {"member": "B_Al–O_N"}, {"member": "C_N–O_N", "note": "Its own record has further notes. HSE06's, DD-r²SCAN's, HISS's and r²SCAN's rest on an extended curve.", "HSE06": 0.06, "r²SCAN": 0.0}, {"member": "Mg_Al–O_N", "note": "DD-r²SCAN's rests on an extended curve.", "DD-r²SCAN": 0.01, "HISS": 0.05}, {"member": "O_N–Si_Al", "note": "+1 is never the stable charge."}, {"member": "O_N–S_N", "note": "+1 is never the stable charge."}, {"member": "Ca_Al–O_N", "note": "Its own record has further notes. HSE06's, DD-r²SCAN's and HISS's rest on an extended curve.", "HSE06": 0.02, "DD-r²SCAN": 0.02, "HISS": 0.0, "r²SCAN": 0.09}, {"member": "O_N–Sc_Al", "note": "Its own record has further notes. HSE06's is over 2.5."}, {"member": "O_N–Ti_Al", "note": "HSE06's is over 2.5."}, {"member": "O_N–Zn_Al", "note": "DD-r²SCAN's rests on an extended curve.", "HSE06": 0.06, "DD-r²SCAN": 0.0, "HISS": 0.02}, {"member": "Ga_Al–O_N", "note": "0 is never the stable charge."}, {"member": "Ge_Al–O_N", "note": "+1 is never the stable charge."}, {"member": "O_N–Y_Al", "note": "0 is never the stable charge. Its own record has further notes. HSE06's is over 2.5."}, {"member": "O_N–Zr_Al", "note": "Its own record has further notes. HSE06's is over 2.5."}, {"member": "Hf_Al–O_N", "note": "Its own record has further notes. In Hf_Al–O_N(0), O has left its site. HSE06's is over 2.5."}]}]}